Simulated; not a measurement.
{"formula": "Ca2AuSb", "space_group": "Amm2", "property": "Bader charges", "method": {"name": "r²SCAN+rVV10, with Bader's analysis of the density", "program": "our DFT code", "known_error": "In our tests on over 100 crystals, our DFT code's and VASP's mean charges of an element differed by 0.01 e in the median, and by about 0.3 e at most, in perchlorates, where our DFT code's match a calculation with all the electrons."}, "notes": ["A Bader charge is not an oxidation state: in a salt it's usually smaller, and in an alloy it also counts how the atoms share the space.", "Our own script averages the atoms' charges, and gives any maximum of the density on a bond between two like atoms of a non-metal or metalloid to those atoms.", "Electrons between the atoms, as in an electride, count as an atom's unless the density has a maximum there.", "The values leave out spin–orbit coupling."], "structure": {"cell": {"a": 4.522, "b": 4.236, "c": 11.382}, "sites": [["Ca", "2a", 0, 0, 0], ["Ca", "2b", 0.5, 0, 0.2807], ["Au", "2a", 0, 0, 0.7314], ["Sb", "2b", 0.5, 0, 0.5618]], "relaxed_in": "r²SCAN+rVV10", "starting_structure": "a calculated one from the Alexandria database"}, "values": {"mean_charges_e": {"Ca": 1.41, "Au": -1.35, "Sb": -1.47}, "mean_basin_volumes_Å3": {"Ca": 14.9, "Au": 37.5, "Sb": 41.7}}, "ground_state": {"method": "r²SCAN+rVV10", "program": "our DFT code", "energy_above_hull_meV_per_atom": 76, "magnetic_order": "none"}, "notes_on_the_results": {"notes": ["The remaining notes are on the crystal's structure and ground state.", "Another structure of this formula, one from our own calculations in space group P2_1/m, lies 75 meV per atom below the crystal."]}, "run_times": {"this_property": ["Our DFT code, r²SCAN+rVV10 single point with Bader charges (4 atoms, 1,944 k-points): 26 s on 16 vCPUs (Intel Xeon)."]}}